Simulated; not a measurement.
{"material": "WB₂ on GaAs(001)", "family": "metallic compounds on III–V and II–VI semiconductors", "design": {"semiconductor": "GaAs", "face": "(001)", "contact": "WB2"}, "name": "WB₂ on GaAs(001)", "semiconductor": "GaAs", "semiconductor_face": "(001)", "contact": "WB2", "contact_structure": "relaxed from COD 1510852", "contact_space_group": "P6_3/mmc", "spin": "none, so any magnetic order is left out", "terminating_element": null, "segregated_element": null, "method": "Periodic cells of alternating semiconductor and contact, each with two interfaces and its own orientation of the contact, which takes the strain. The learned potential PET-MAD chose each cell's endings and arrangement. Our DFT code then relaxed all but the semiconductor's middle in r²SCAN (PAW, 480 eV). A barrier joins r²SCAN's Fermi level to the bulk's HSE06 band edges through the electrostatic potential in that middle, with spin–orbit coupling in the valence edge. It and the interface energy are means of the cell's two interfaces. The interface energy is against the bulk semiconductor and the strained contact, whose strain energy is the learned potential's, at the chemical potentials given, which are in the middle of any range that is left free, and against the pure element for any added atoms. That with no reservoir has each cell at the potentials that favour it least, of those that the two crystals allow. A relaxation has settled once its forces are under 0.12 eV/Å and the next step promises under 0.03 eV, or once they are under 0.35 eV/Å and two steps have gained under 0.03 eV.", "check_against_measurements": {"summary": "This method failed its comparison with measurements on such contacts. Against 47 published barriers of cleanly laid contacts on III–V crystals, nearly all pure metals and two on an antimony-covered face, it was 0.30 eV off (root mean square), and 0.19 eV too low on average. The difference between two contacts on one crystal was 0.22 eV off, which is worse than the 0.17 eV of predicting none, though the difference between two semiconductors under one metal did beat that. These compounds, the ordered alloys and interface energies are unchecked. So these values are this method's, and aren't known to be a real contact's.", "properties": {}}, "notes": ["arsenic's chemical potential is against its layers as r²SCAN relaxed them, which lie much further apart than in grey arsenic", "every interface is clean and at 0 K; the search lets the outer 3 to 4 Å of each crystal mix, which for a reactive metal can take up most or all of the contact, as that may be only 11 Å thick", "the search is short and can miss the lowest arrangement, and the barriers have no image lowering or band bending", "the k-mesh is shifted to leave out the zone's centre, so states at a band's very edge aren't sampled; a negative barrier means that the Fermi level lies in the band, and its size is rough", "VASP supplied the band edges' small steps from the k-mesh to the true extrema, and the spin–orbit shift"], "caution": "Some of these results are doubtful; see the notes after them.", "electron_barrier_eV": 0.48, "hole_barrier_eV": 0.75, "hse06_band_gap_eV": 1.23, "interface_energy_J_per_m2": 1.77, "interface_energy_with_no_reservoir_J_per_m2": 2.46, "values_are": "means over the cells", "cells_without_a_result": 0, "barrier_standard_error_eV": 0.11, "barrier_standard_error_is": "from the difference between a cell's two interfaces", "chemical_potentials_against_the_elements_eV": {"Ga": -0.45, "As": -0.45, "W": -0.5, "B": -0.25}, "cells": [{"contact_face": "(0001)", "contact_strains_percent": [-0.3, -4.1], "area_angstrom2": 112.5, "formula": "As49B210Ga55W91", "electron_barrier_eV": 0.4, "hole_barrier_eV": 0.83, "interface_energy_J_per_m2": 1.69, "rough_electron_barriers_at_the_semiconductors_upper_and_lower_faces_from_the_field_in_its_middle_eV": [0.18, 0.61], "k_mesh": [4, 2, 1], "largest_force_eV_per_angstrom": 0.08, "relaxation_settled": true, "thickest_mixed_layer_angstrom": 0.0, "contact_atoms": 301, "contact_atoms_over_3.6_angstrom_from_the_semiconductors": 240, "structure_from_the_learned_potential": {"lattice_angstrom": [[4.01, 8.019, 0.0], [-12.029, 4.01, 0.0], [-6.287, -1.904, 45.03]], "species": ["B", "B", "B", "B", "B", "B", "B", "B", "B", "B", "B", "B", "B", "B", "B", "W", "W", "W", "W", "W", "W", "W", "W", "W", "W", "W", "W", "W", "W", "W", "B", "B", "B", "B", "B", "B", "B", "B", "B", "B", "B", "B", "B", "B", "B", "B", "B", "B", "B", "B", "B", "B", "B", "B", "B", "B", "B", "B", "B", "B", "W", "Ga", "Ga", "Ga", "Ga", "Ga", "Ga", "As", "As", "As", "As", "As", "As", "As", "Ga", "Ga", "Ga", "Ga", "Ga", "Ga", "Ga", "As", "As", "As", "As", "As", "As", "As", "Ga", "Ga", "Ga", "Ga", "Ga", "Ga", "Ga", "As", "As", "As", "As", "As", "As", "As", "Ga", "Ga", "Ga", "Ga", "Ga", "Ga", "Ga", "As", "As", "As", "As", "As", "As", "As", "Ga", "Ga", "Ga", "Ga", "Ga", "Ga", "Ga", "As", "As", "As", "As", "As", "As", "As", "Ga", "Ga", "Ga", "Ga", "Ga", "Ga", "Ga", "As", "As", "As", "As", "As", "As", "As", "Ga", "Ga", "Ga", "Ga", "Ga", "Ga", "Ga", "As", "As", "As", "As", "As", "As", "As", "Ga", "Ga", "Ga", "Ga", "Ga", "Ga", "Ga", "B", "B", "B", "B", "B", "B", "B", "B", "B", "B", "B", "B", "B", "B", "B", "B", "B", "B", "B", "B", "B", "B", "B", "B", "B", "B", "B", "B", "B", "B", "W", "W", "W", "W", "W", "W", "W", "W", "W", "W", "W", "W", "W", "W", "W", "B", "B", "B", "B", "B", "B", "B", "B", "B", "B", "B", "B", "B", "B", "B", "B", "B", "B", "B", "B", "B", "B", "B", "B", "B", "B", "B", "B", "B", "B", "W", "W", "W", "W", "W", "W", "W", "W", "W", "W", "W", "W", "W", "W", "W", "B", "B", "B", "B", "B", "B", "B", "B", "B", "B", "B", "B", "B", "B", "B", "B", "B", "B", "B", "B", "B", "B", "B", "B", "B", "B", "B", "B", "B", "B", "W", "W", "W", "W", "W", "W", "W", "W", "W", "W", "W", "W", "W", "W", "W", "B", "B", "B", "B", "B", "B", "B", "B", "B", "B", "B", "B", "B", "B", "B", "B", "B", "B", "B", "B", "B", "B", "B", "B", "B", "B", "B", "B", "B", "B", "W", "W", "W", "W", "W", "W", "W", "W", "W", "W", "W", "W", "W", "W", "W", "B", "B", "B", "B", "B", "B", "B", "B", "B", "B", "B", "B", "B", "B", "B", "B", "B", "B", "B", "B", "B", "B", "B", "B", "B", "B", "B", "B", "B", "B", "W", "W", "W", "W", "W", "W", "W", "W", "W", "W", "W", "W", "W", "W", "W", "B", "B", "B", "B", "B", "B", "B", "B", "B", "B", "B", "B", "B", "B", "B"], "cartesian_positions_angstrom": [[-6.419, 4.623, -15.117], [3.737, 8.094, -15.106], [-3.745, 9.965, -15.114], [-8.025, 7.023, -15.109], [-5.08, 7.295, -15.114], [-6.688, 9.698, -15.108], [-9.362, 4.355, -15.106], [0.797, 7.824, -15.098], [-3.47, 4.884, -15.104], [-2.14, 7.553, -15.102], [-4.815, 2.211, -15.1], [1.061, 2.746, -15.094], [2.396, 5.418, -15.093], [-1.875, 2.477, -15.092], [-0.546, 5.149, -15.088], [-3.681, 8.279, -13.541], [-6.614, 7.998, -13.534], [-5.02, 5.6, -13.535], [-5.281, 10.676, -13.529], [-7.955, 5.33, -13.522], [-6.356, 2.925, -13.523], [-1.812, 0.781, -13.513], [-10.899, 5.068, -13.516], [-8.226, 10.411, -13.512], [-9.568, 7.72, -13.512], [-3.413, 3.18, -13.513], [-0.733, 8.533, -13.513], [0.862, 6.135, -13.501], [-0.475, 3.444, -13.499], [-2.07, 5.862, -13.503], [-9.385, 4.335, -11.908], [-4.941, 3.902, -11.907], [-5.15, 7.302, -11.912], [-8.124, 8.711, -11.9], [-2.192, 7.583, -11.907], [0.963, 4.431, -11.882], [-6.784, 11.389, -11.883], [-2.254, 9.274, -11.888], [-6.703, 9.695, -11.88], [0.77, 7.819, -11.872], [-6.45, 4.627, -11.875], [-3.626, 6.611, -11.873], [-5.174, 8.99, -11.865], [-8.048, 7.034, -11.864], [3.708, 8.07, -11.855], [2.363, 5.414, -11.855], [-1.99, 4.157, -11.865], [-1.915, 2.456, -11.858], [-3.542, 4.861, -11.863], [-7.856, 3.65, -11.857], [2.296, 7.102, -11.846], [-9.439, 6.035, -11.837], [-3.782, 9.975, -11.842], [1.029, 2.736, -11.829], [-4.847, 2.211, -11.831], [-6.527, 6.31, -11.825], [-3.322, 1.484, -11.807], [-0.56, 5.129, -11.813], [-0.647, 6.858, -11.787], [-0.371, 1.742, -11.746], [-2.166, 5.891, -10.44], [-5.174, 6.116, -9.896], [-2.013, 9.929, -9.855], [-10.132, 6.132, -9.836], [-1.875, 1.967, -9.806], [2.746, 6.002, -9.738], [-6.81, 10.013, -9.711], [-5.991, 4.018, -8.618], [-2.033, 7.818, -8.602], [-2.025, 4.074, -8.561], [-10.094, 4.059, -8.54], [-6.0, 8.021, -8.483], [2.018, 7.992, -8.471], [2.019, 4.053, -8.416], [-8.017, 4.017, -7.169], [-0.052, 7.994, -7.128], [-4.029, 3.962, -7.106], [-3.996, 8.041, -7.093], [-0.044, 4.052, -7.085], [-7.979, 7.946, -7.041], [-0.002, 0.053, -7.032], [-0.005, 2.048, -5.646], [-0.004, 6.03, -5.66], [-8.016, 5.96, -5.649], [-8.012, 10.016, -5.676], [-4.017, 1.975, -5.68], [-4.016, 6.0, -5.693], [-3.996, 10.048, -5.692], [-6.015, 10.024, -4.253], [-10.024, 6.015, -4.253], [-6.015, 2.005, -4.253], [-6.015, 6.015, -4.253], [2.005, 6.015, -4.253], [-2.005, 2.005, -4.253], [-2.005, 6.015, -4.253], [-10.024, 4.01, -2.835], [2.005, 4.01, -2.835], [-6.015, 4.01, -2.835], [-6.015, 8.019, -2.835], [2.005, 8.019, -2.835], [-2.005, 4.01, -2.835], [-2.005, 8.019, -2.835], [-4.01, 8.019, -1.418], [-8.019, 4.01, -1.418], [0.0, 8.019, -1.418], [-4.01, 4.01, -1.418], [-8.019, 8.019, -1.418], [0.0, 0.0, -1.418], [0.0, 4.01, -1.418], [-4.01, 10.024, 0.0], [-8.019, 6.015, 0.0], [-4.01, 2.005, 0.0], [-4.01, 6.015, 0.0], [-8.019, 10.024, 0.0], [0.0, 2.005, 0.0], [0.0, 6.015, 0.0], [-2.005, 6.015, 1.418], [-6.015, 2.005, 1.418], [2.005, 6.015, 1.418], [-2.005, 2.005, 1.418], [-6.015, 6.015, 1.418], [-6.015, 10.024, 1.418], [-10.024, 6.015, 1.418], [-2.005, 8.019, 2.835], [-6.015, 4.01, 2.835], [2.005, 8.019, 2.835], [-2.005, 4.01, 2.835], [-6.015, 8.019, 2.835], [-10.024, 4.01, 2.835], [2.005, 4.01, 2.835], [0.0, 4.01, 4.253], [0.0, 8.019, 4.253], [-8.019, 8.019, 4.253], [0.0, 0.0, 4.253], [-4.01, 4.01, 4.253], [-4.01, 8.019, 4.253], [-8.019, 4.01, 4.253], [-0.053, 6.014, 5.686], [-3.987, 2.006, 5.67], [-8.043, 10.022, 5.655], [0.015, 2.005, 5.664], [-4.019, 6.013, 5.726], [-4.036, 10.024, 5.67], [-7.977, 6.014, 5.689], [1.97, 5.995, 7.035], [-9.996, 6.042, 7.045], [-6.015, 2.015, 7.037], [-6.06, 10.008, 7.074], [-1.974, 2.026, 7.088], [-2.029, 6.022, 7.179], [-6.01, 6.01, 7.189], [-10.035, 4.026, 8.468], [1.999, 7.995, 8.471], [2.002, 4.017, 8.473], [-2.088, 8.11, 8.546], [-5.956, 3.927, 8.562], [-6.012, 8.074, 8.604], [-2.014, 3.97, 8.61], [-0.039, 8.184, 9.828], [-8.022, 3.741, 9.828], [-8.022, 12.029, 9.863], [0.047, 3.937, 9.931], [-8.068, 8.096, 9.927], [-4.055, 8.429, 10.188], [-3.977, 3.676, 10.199], [-4.23, 10.262, 11.73], [-3.775, 1.853, 11.787], [-3.97, 5.207, 11.851], [0.58, 3.058, 11.856], [0.321, 8.147, 11.858], [-7.17, 10.004, 11.862], [-0.766, 0.41, 11.863], [-8.586, 9.05, 11.867], [-4.036, 6.911, 11.873], [-8.509, 7.326, 11.871], [-8.319, 3.974, 11.875], [-0.84, 2.107, 11.875], [0.501, 4.782, 11.88], [-7.241, 11.703, 11.882], [-1.041, 5.474, 11.881], [-5.313, 2.54, 11.889], [-6.905, 4.956, 11.897], [-6.964, 6.64, 11.902], [-1.095, 7.16, 11.897], [-2.36, 2.81, 11.902], [-2.691, 9.571, 11.905], [-5.646, 9.303, 11.908], [1.913, 5.752, 11.908], [-2.617, 7.876, 11.925], [-5.57, 7.614, 11.927], [-9.921, 6.361, 11.921], [-5.387, 4.238, 11.932], [-2.438, 4.501, 11.932], [-9.86, 4.687, 11.946], [1.855, 7.426, 11.949], [2.008, 4.049, 13.543], [-5.728, 10.994, 13.547], [-2.282, 1.117, 13.55], [0.652, 1.38, 13.549], [-1.19, 8.868, 13.556], [3.359, 6.728, 13.55], [0.398, 6.461, 13.552], [-6.817, 3.246, 13.558], [-8.407, 5.661, 13.554], [-7.082, 8.327, 13.563], [-0.931, 3.787, 13.563], [-2.544, 6.189, 13.57], [-5.463, 5.925, 13.572], [-4.139, 8.603, 13.577], [-3.873, 3.521, 13.577], [-7.274, 11.709, 15.121], [-8.352, 3.955, 15.126], [0.471, 4.758, 15.128], [-8.623, 9.033, 15.129], [-1.137, 7.167, 15.133], [-3.807, 1.813, 15.135], [-4.075, 6.901, 15.14], [1.808, 7.435, 15.131], [-5.421, 4.223, 15.14], [-0.874, 2.083, 15.134], [-7.014, 6.631, 15.138], [-9.958, 6.364, 15.133], [-2.733, 9.573, 15.144], [-2.47, 4.495, 15.147], [-5.681, 9.307, 15.145], [-2.54, 6.191, 15.79], [-1.202, 8.86, 15.785], [-4.142, 8.598, 15.792], [-7.087, 8.327, 15.787], [-3.879, 3.515, 15.79], [-6.82, 3.248, 15.786], [-5.746, 11.002, 15.779], [3.344, 6.723, 15.776], [0.4, 6.457, 15.779], [-5.482, 5.922, 15.79], [-8.421, 5.654, 15.78], [0.666, 1.376, 15.776], [-2.274, 1.108, 15.781], [2.003, 4.05, 15.777], [-0.935, 3.782, 15.786], [-4.074, 6.9, 17.366], [-2.735, 9.574, 17.363], [-5.679, 9.308, 17.361], [-8.62, 9.039, 17.355], [-5.413, 4.227, 17.363], [-8.352, 3.96, 17.356], [-7.28, 11.712, 17.353], [1.808, 7.434, 17.352], [-1.132, 7.167, 17.359], [-7.015, 6.633, 17.361], [-9.955, 6.366, 17.351], [-0.866, 2.087, 17.356], [-3.806, 1.819, 17.362], [0.472, 4.762, 17.355], [-2.469, 4.495, 17.363], [-2.567, 6.186, 18.997], [-1.23, 8.859, 18.996], [-4.172, 8.593, 18.996], [-7.113, 8.325, 18.994], [-3.904, 3.512, 18.996], [-6.845, 3.246, 18.996], [-5.776, 10.999, 18.993], [3.313, 6.721, 18.991], [0.374, 6.453, 18.993], [-5.509, 5.919, 18.997], [-8.45, 5.652, 18.993], [0.64, 1.374, 18.991], [-2.299, 1.106, 18.994], [1.976, 4.048, 18.992], [-0.963, 3.78, 18.994], [-2.646, 7.881, 18.995], [-5.319, 2.534, 18.996], [-4.251, 10.287, 18.994], [-7.192, 10.02, 18.992], [-3.983, 5.207, 18.996], [-6.925, 4.94, 18.995], [-9.864, 4.673, 18.991], [-0.774, 0.395, 18.991], [0.296, 8.147, 18.993], [-5.588, 7.614, 18.995], [-8.528, 7.346, 18.992], [0.562, 3.068, 18.991], [-2.378, 2.801, 18.994], [1.898, 5.742, 18.992], [-1.041, 5.474, 18.994], [-4.077, 6.902, 20.634], [-2.74, 9.575, 20.634], [-5.681, 9.308, 20.634], [-8.621, 9.04, 20.632], [-5.413, 4.228, 20.634], [-8.354, 3.961, 20.633], [-7.284, 11.713, 20.632], [1.805, 7.436, 20.632], [-1.136, 7.169, 20.633], [-7.018, 6.635, 20.633], [-9.958, 6.367, 20.632], [-0.868, 2.09, 20.632], [-3.809, 1.822, 20.633], [0.468, 4.763, 20.632], [-2.472, 4.495, 20.634], [-2.545, 6.191, 22.207], [-1.208, 8.864, 22.207], [-4.149, 8.596, 22.207], [-7.089, 8.329, 22.206], [-3.882, 3.517, 22.207], [-6.822, 3.25, 22.207], [-5.753, 11.002, 22.206], [3.336, 6.725, 22.206], [0.396, 6.458, 22.206], [-5.486, 5.923, 22.207], [-8.426, 5.656, 22.206], [0.663, 1.379, 22.206], [-2.277, 1.112, 22.206], [2.0, 4.052, 22.206], [-0.941, 3.785, 22.206], [-4.079, 6.898, 22.857], [-2.742, 9.572, 22.857], [-5.682, 9.304, 22.857], [-8.623, 9.037, 22.856], [-5.415, 4.226, 22.857], [-8.356, 3.958, 22.856], [-7.286, 11.71, 22.856], [1.802, 7.433, 22.856], [-1.138, 7.166, 22.857], [-7.019, 6.631, 22.856], [-9.959, 6.364, 22.856], [-0.871, 2.087, 22.856], [-3.812, 1.82, 22.857], [0.466, 4.76, 22.856], [-2.475, 4.493, 22.857], [-2.547, 6.191, 24.431], [-1.21, 8.864, 24.432], [-4.15, 8.596, 24.432], [-7.09, 8.329, 24.431], [-3.883, 3.518, 24.432], [-6.823, 3.25, 24.432], [-5.754, 11.002, 24.43], [3.334, 6.726, 24.429], [0.393, 6.459, 24.43], [-5.486, 5.923, 24.431], [-8.427, 5.656, 24.43], [0.661, 1.379, 24.429], [-2.28, 1.112, 24.43], [1.998, 4.053, 24.43], [-0.943, 3.786, 24.43], [-2.637, 7.885, 26.074], [-5.31, 2.538, 26.074], [-4.239, 10.289, 26.072], [-7.18, 10.023, 26.07], [-3.974, 5.211, 26.074], [-6.912, 4.943, 26.073], [-9.852, 4.676, 26.069], [-0.766, 0.401, 26.069], [0.302, 8.153, 26.072], [-5.576, 7.616, 26.074], [-8.516, 7.35, 26.07], [0.571, 3.074, 26.068], [-2.371, 2.807, 26.072], [1.908, 5.747, 26.069], [-1.034, 5.48, 26.071], [-4.052, 6.906, 26.073], [-2.715, 9.579, 26.074], [-5.654, 9.311, 26.072], [-8.595, 9.046, 26.068], [-5.388, 4.233, 26.074], [-8.327, 3.965, 26.07], [-7.259, 11.718, 26.068], [1.828, 7.443, 26.068], [-1.113, 7.175, 26.072], [-6.99, 6.639, 26.071], [-9.932, 6.372, 26.067], [-0.846, 2.096, 26.067], [-3.786, 1.829, 26.072], [0.492, 4.77, 26.068], [-2.45, 4.501, 26.072], [-2.55, 6.191, 27.71], [-1.215, 8.865, 27.712], [-4.152, 8.596, 27.713], [-7.09, 8.329, 27.708], [-3.889, 3.517, 27.714], [-6.826, 3.249, 27.714], [-5.752, 11.002, 27.706], [3.333, 6.727, 27.702], [0.391, 6.46, 27.705], [-5.489, 5.922, 27.712], [-8.426, 5.654, 27.706], [0.66, 1.381, 27.698], [-2.283, 1.113, 27.705], [1.997, 4.053, 27.7], [-0.946, 3.786, 27.704], [-4.084, 6.896, 29.286], [-2.75, 9.572, 29.293], [-5.683, 9.304, 29.285], [-8.625, 9.037, 29.276], [-5.425, 4.222, 29.292], [-8.359, 3.955, 29.267], [-7.285, 11.712, 29.272], [1.796, 7.435, 29.277], [-1.145, 7.166, 29.282], [-7.023, 6.628, 29.284], [-9.96, 6.363, 29.269], [-0.876, 2.088, 29.273], [-3.819, 1.819, 29.286], [0.46, 4.761, 29.275], [-2.482, 4.491, 29.284]]}, "structure_relaxed_in_r2scan": {"lattice_angstrom": [[4.01, 8.019, 0.0], [-12.029, 4.01, 0.0], [-6.344, -1.881, 45.021]], "species": ["B", "B", "B", "B", "B", "B", "B", "B", "B", "B", "B", "B", "B", "B", "B", "W", "W", "W", "W", "W", "W", "W", "W", "W", "W", "W", "W", "W", "W", "W", "B", "B", "B", "B", "B", "B", "B", "B", "B", "B", "B", "B", "B", "B", "B", "B", "B", "B", "B", "B", "B", "B", "B", "B", "B", "B", "B", "B", "B", "B", "W", "Ga", "Ga", "Ga", "Ga", "Ga", "Ga", "As", "As", "As", "As", "As", "As", "As", "Ga", "Ga", "Ga", "Ga", "Ga", "Ga", "Ga", "As", "As", "As", "As", "As", "As", "As", "Ga", "Ga", "Ga", "Ga", "Ga", "Ga", "Ga", "As", "As", "As", "As", "As", "As", "As", "Ga", "Ga", "Ga", "Ga", "Ga", "Ga", "Ga", "As", "As", "As", "As", "As", "As", "As", "Ga", "Ga", "Ga", "Ga", "Ga", "Ga", "Ga", "As", "As", "As", "As", "As", "As", "As", "Ga", "Ga", "Ga", "Ga", "Ga", "Ga", "Ga", "As", "As", "As", "As", "As", "As", "As", "Ga", "Ga", "Ga", "Ga", "Ga", "Ga", "Ga", "As", "As", "As", "As", "As", "As", "As", "Ga", "Ga", "Ga", "Ga", "Ga", "Ga", "Ga", "B", "B", "B", "B", "B", "B", "B", "B", "B", "B", "B", "B", "B", "B", "B", "B", "B", "B", "B", "B", "B", "B", "B", "B", "B", "B", "B", "B", "B", "B", "W", "W", "W", "W", "W", "W", "W", "W", "W", "W", "W", "W", "W", "W", "W", "B", "B", "B", "B", "B", "B", "B", "B", "B", "B", "B", "B", "B", "B", "B", "B", "B", "B", "B", "B", "B", "B", "B", "B", "B", "B", "B", "B", "B", "B", "W", "W", "W", "W", "W", "W", "W", "W", "W", "W", "W", "W", "W", "W", "W", "B", "B", "B", "B", "B", "B", "B", "B", "B", "B", "B", "B", "B", "B", "B", "B", "B", "B", "B", "B", "B", "B", "B", "B", "B", "B", "B", "B", "B", "B", "W", "W", "W", "W", "W", "W", "W", "W", "W", "W", "W", "W", "W", "W", "W", "B", "B", "B", "B", "B", "B", "B", "B", "B", "B", "B", "B", "B", "B", "B", "B", "B", "B", "B", "B", "B", "B", "B", "B", "B", "B", "B", "B", "B", "B", "W", "W", "W", "W", "W", "W", "W", "W", "W", "W", "W", "W", "W", "W", "W", "B", "B", "B", "B", "B", "B", "B", "B", "B", "B", "B", "B", "B", "B", "B", "B", "B", "B", "B", "B", "B", "B", "B", "B", "B", "B", "B", "B", "B", "B", "W", "W", "W", "W", "W", "W", "W", "W", "W", "W", "W", "W", "W", "W", "W", "B", "B", "B", "B", "B", "B", "B", "B", "B", "B", "B", "B", "B", "B", "B"], "cartesian_positions_angstrom": [[-6.357, 4.594, -15.107], [3.796, 8.066, -15.092], [-3.683, 9.937, -15.102], [-7.964, 6.996, -15.096], [-5.022, 7.264, -15.098], [-6.625, 9.669, -15.094], [-9.301, 4.321, -15.1], [0.86, 7.801, -15.093], [-3.412, 4.861, -15.088], [-2.079, 7.53, -15.089], [-4.755, 2.185, -15.097], [1.125, 2.718, -15.091], [2.455, 5.39, -15.092], [-1.817, 2.448, -15.086], [-0.485, 5.129, -15.083], [-3.626, 8.234, -13.516], [-6.541, 7.961, -13.501], [-4.946, 5.584, -13.514], [-5.214, 10.651, -13.519], [-7.896, 5.297, -13.522], [-6.281, 2.89, -13.517], [-1.75, 0.758, -13.496], [-10.826, 5.032, -13.512], [-8.156, 10.383, -13.499], [-9.513, 7.691, -13.504], [-3.344, 3.16, -13.493], [-0.654, 8.504, -13.506], [0.927, 6.121, -13.508], [-0.416, 3.419, -13.495], [-2.009, 5.836, -13.508], [-9.319, 4.306, -11.917], [-4.878, 3.875, -11.94], [-5.065, 7.259, -11.893], [-8.071, 8.678, -11.936], [-2.112, 7.555, -11.919], [1.027, 4.403, -11.939], [-6.725, 11.358, -11.891], [-2.189, 9.239, -11.962], [-6.642, 9.664, -11.885], [0.842, 7.795, -11.91], [-6.397, 4.576, -11.928], [-3.555, 6.574, -11.811], [-5.119, 8.956, -11.882], [-8.002, 6.992, -11.886], [3.78, 8.049, -11.896], [2.431, 5.384, -11.874], [-1.917, 4.124, -11.855], [-1.833, 2.427, -11.887], [-3.465, 4.842, -11.844], [-7.804, 3.603, -11.892], [2.359, 7.077, -11.853], [-9.389, 5.998, -11.878], [-3.718, 9.937, -11.833], [1.089, 2.7, -11.851], [-4.779, 2.186, -11.826], [-6.481, 6.269, -11.879], [-3.263, 1.461, -11.814], [-0.482, 5.106, -11.84], [-0.558, 6.842, -11.801], [-0.305, 1.713, -11.834], [-2.016, 5.866, -10.501], [-6.034, 6.158, -9.839], [-2.091, 9.96, -9.922], [-10.121, 6.126, -9.852], [-2.072, 1.978, -9.812], [2.72, 6.048, -9.742], [-6.849, 10.075, -9.734], [-6.029, 4.026, -8.556], [-2.034, 7.844, -8.642], [-2.045, 4.085, -8.567], [-10.083, 4.069, -8.513], [-6.067, 8.109, -8.427], [1.97, 8.004, -8.451], [1.998, 4.075, -8.445], [-8.043, 4.02, -7.114], [-0.093, 8.014, -7.12], [-4.012, 4.005, -7.089], [-3.97, 8.012, -7.124], [-0.061, 4.045, -7.098], [-8.051, 7.981, -7.003], [-0.026, 0.082, -7.04], [-0.008, 2.064, -5.639], [-0.012, 6.034, -5.668], [-8.023, 5.979, -5.635], [-8.024, 10.049, -5.662], [-4.024, 1.995, -5.682], [-4.018, 6.018, -5.678], [-4.006, 10.022, -5.695], [-6.015, 10.024, -4.253], [-10.024, 6.015, -4.253], [-6.015, 2.005, -4.253], [-6.015, 6.015, -4.253], [2.005, 6.015, -4.253], [-2.005, 2.005, -4.253], [-2.005, 6.015, -4.253], [-10.024, 4.01, -2.835], [2.005, 4.01, -2.835], [-6.015, 4.01, -2.835], [-6.015, 8.019, -2.835], [2.005, 8.019, -2.835], [-2.005, 4.01, -2.835], [-2.005, 8.019, -2.835], [-4.01, 8.019, -1.418], [-8.019, 4.01, -1.418], [0.0, 8.019, -1.418], [-4.01, 4.01, -1.418], [-8.019, 8.019, -1.418], [0.0, 0.0, -1.418], [0.0, 4.01, -1.418], [-4.01, 10.024, 0.0], [-8.019, 6.015, 0.0], [-4.01, 2.005, 0.0], [-4.01, 6.015, 0.0], [-8.019, 10.024, 0.0], [0.0, 2.005, 0.0], [0.0, 6.015, 0.0], [-2.005, 6.015, 1.418], [-6.015, 2.005, 1.418], [2.005, 6.015, 1.418], [-2.005, 2.005, 1.418], [-6.015, 6.015, 1.418], [-6.015, 10.024, 1.418], [-10.024, 6.015, 1.418], [-2.005, 8.019, 2.835], [-6.015, 4.01, 2.835], [2.005, 8.019, 2.835], [-2.005, 4.01, 2.835], [-6.015, 8.019, 2.835], [-10.024, 4.01, 2.835], [2.005, 4.01, 2.835], [0.0, 4.01, 4.253], [0.0, 8.019, 4.253], [-8.019, 8.019, 4.253], [0.0, 0.0, 4.253], [-4.01, 4.01, 4.253], [-4.01, 8.019, 4.253], [-8.019, 4.01, 4.253], [-0.034, 6.016, 5.675], [-3.986, 2.006, 5.664], [-8.032, 10.024, 5.656], [0.014, 2.002, 5.665], [-4.016, 6.013, 5.71], [-4.025, 10.022, 5.659], [-7.986, 6.013, 5.675], [1.983, 6.0, 7.042], [-9.997, 6.019, 7.048], [-6.01, 2.009, 7.032], [-6.04, 9.992, 7.068], [-1.976, 2.026, 7.086], [-2.012, 6.013, 7.145], [-6.017, 6.008, 7.157], [-10.019, 4.004, 8.472], [2.009, 7.996, 8.488], [2.007, 4.007, 8.465], [-2.066, 8.086, 8.514], [-5.956, 3.939, 8.532], [-6.013, 8.052, 8.576], [-2.013, 3.983, 8.583], [-0.036, 8.091, 9.857], [-8.003, 3.833, 9.854], [-8.004, 12.011, 9.892], [0.048, 3.944, 9.93], [-8.063, 8.112, 9.926], [-4.03, 8.357, 10.132], [-3.99, 3.733, 10.161], [-4.23, 10.257, 11.771], [-3.778, 1.86, 11.809], [-3.965, 5.213, 11.888], [0.58, 3.058, 11.88], [0.317, 8.157, 11.901], [-7.172, 10.013, 11.879], [-0.773, 0.41, 11.906], [-8.59, 9.057, 11.878], [-4.043, 6.918, 11.888], [-8.511, 7.328, 11.888], [-8.32, 3.968, 11.907], [-0.841, 2.108, 11.888], [0.498, 4.788, 11.89], [-7.248, 11.715, 11.915], [-1.032, 5.486, 11.912], [-5.302, 2.554, 11.937], [-6.903, 4.954, 11.912], [-6.98, 6.635, 11.917], [-1.104, 7.169, 11.92], [-2.369, 2.82, 11.936], [-2.703, 9.57, 11.947], [-5.646, 9.302, 11.938], [1.913, 5.762, 11.942], [-2.627, 7.881, 11.95], [-5.569, 7.616, 11.97], [-9.923, 6.356, 11.938], [-5.379, 4.244, 11.959], [-2.444, 4.507, 11.971], [-9.852, 4.687, 11.973], [1.846, 7.436, 11.97], [2.006, 4.045, 13.52], [-5.736, 10.989, 13.528], [-2.278, 1.122, 13.54], [0.643, 1.385, 13.537], [-1.198, 8.867, 13.543], [3.359, 6.732, 13.541], [0.388, 6.467, 13.538], [-6.822, 3.244, 13.543], [-8.406, 5.662, 13.539], [-7.098, 8.328, 13.547], [-0.925, 3.789, 13.548], [-2.542, 6.192, 13.552], [-5.474, 5.932, 13.553], [-4.138, 8.609, 13.566], [-3.877, 3.526, 13.569], [-7.274, 11.714, 15.121], [-8.347, 3.959, 15.119], [0.473, 4.764, 15.121], [-8.616, 9.04, 15.125], [-1.132, 7.172, 15.131], [-3.804, 1.82, 15.128], [-4.071, 6.905, 15.131], [1.814, 7.44, 15.126], [-5.412, 4.231, 15.137], [-0.865, 2.093, 15.129], [-7.008, 6.637, 15.13], [-9.95, 6.37, 15.124], [-2.731, 9.579, 15.137], [-2.464, 4.5, 15.138], [-5.676, 9.31, 15.136], [-2.541, 6.193, 15.751], [-1.201, 8.867, 15.748], [-4.142, 8.601, 15.757], [-7.087, 8.333, 15.747], [-3.877, 3.521, 15.757], [-6.819, 3.253, 15.745], [-5.748, 11.005, 15.739], [3.343, 6.727, 15.74], [0.401, 6.46, 15.742], [-5.481, 5.926, 15.751], [-8.42, 5.657, 15.743], [0.668, 1.38, 15.741], [-2.273, 1.115, 15.745], [2.003, 4.056, 15.735], [-0.933, 3.79, 15.746], [-4.078, 6.9, 17.358], [-2.739, 9.573, 17.351], [-5.678, 9.308, 17.349], [-8.62, 9.038, 17.347], [-5.412, 4.229, 17.353], [-8.355, 3.959, 17.348], [-7.279, 11.713, 17.346], [1.806, 7.434, 17.344], [-1.134, 7.167, 17.348], [-7.017, 6.632, 17.348], [-9.956, 6.365, 17.338], [-0.865, 2.088, 17.348], [-3.806, 1.82, 17.356], [0.473, 4.763, 17.349], [-2.474, 4.493, 17.35], [-2.571, 6.184, 18.987], [-1.235, 8.856, 18.985], [-4.176, 8.59, 18.988], [-7.116, 8.323, 18.984], [-3.908, 3.51, 18.988], [-6.848, 3.243, 18.986], [-5.779, 10.996, 18.985], [3.31, 6.718, 18.978], [0.37, 6.45, 18.983], [-5.513, 5.917, 18.987], [-8.454, 5.65, 18.979], [0.637, 1.373, 18.982], [-2.303, 1.105, 18.986], [1.974, 4.046, 18.983], [-0.967, 3.778, 18.984], [-2.652, 7.878, 18.986], [-5.324, 2.531, 18.987], [-4.256, 10.283, 18.987], [-7.196, 10.017, 18.981], [-3.989, 5.204, 18.986], [-6.93, 4.938, 18.985], [-9.87, 4.67, 18.985], [-0.78, 0.393, 18.982], [0.289, 8.144, 18.985], [-5.593, 7.611, 18.987], [-8.533, 7.343, 18.982], [0.557, 3.066, 18.981], [-2.383, 2.799, 18.984], [1.893, 5.74, 18.982], [-1.047, 5.471, 18.984], [-4.08, 6.899, 20.637], [-2.743, 9.572, 20.635], [-5.685, 9.302, 20.634], [-8.623, 9.038, 20.634], [-5.417, 4.223, 20.634], [-8.355, 3.96, 20.63], [-7.287, 11.709, 20.635], [1.803, 7.432, 20.631], [-1.138, 7.166, 20.632], [-7.021, 6.632, 20.635], [-9.96, 6.361, 20.631], [-0.871, 2.084, 20.633], [-3.812, 1.818, 20.637], [0.466, 4.759, 20.633], [-2.475, 4.492, 20.634], [-2.539, 6.19, 22.217], [-1.202, 8.864, 22.217], [-4.143, 8.595, 22.216], [-7.084, 8.328, 22.218], [-3.877, 3.516, 22.216], [-6.817, 3.249, 22.218], [-5.747, 11.002, 22.217], [3.342, 6.725, 22.215], [0.402, 6.456, 22.215], [-5.479, 5.923, 22.218], [-8.42, 5.654, 22.216], [0.669, 1.376, 22.215], [-2.272, 1.11, 22.217], [2.006, 4.052, 22.216], [-0.935, 3.784, 22.215], [-4.077, 6.897, 22.844], [-2.741, 9.571, 22.842], [-5.682, 9.304, 22.841], [-8.622, 9.037, 22.842], [-5.416, 4.225, 22.843], [-8.355, 3.956, 22.843], [-7.286, 11.709, 22.842], [1.804, 7.433, 22.843], [-1.136, 7.164, 22.842], [-7.018, 6.63, 22.842], [-9.959, 6.362, 22.841], [-0.869, 2.087, 22.842], [-3.81, 1.82, 22.841], [0.467, 4.758, 22.841], [-2.474, 4.492, 22.842], [-2.538, 6.192, 24.424], [-1.202, 8.862, 24.428], [-4.142, 8.592, 24.431], [-7.081, 8.328, 24.426], [-3.877, 3.513, 24.427], [-6.815, 3.248, 24.426], [-5.746, 11.0, 24.426], [3.342, 6.724, 24.425], [0.404, 6.459, 24.424], [-5.474, 5.924, 24.428], [-8.418, 5.656, 24.429], [0.671, 1.376, 24.428], [-2.272, 1.112, 24.426], [2.007, 4.05, 24.425], [-0.936, 3.781, 24.426], [-2.629, 7.882, 26.075], [-5.303, 2.536, 26.075], [-4.232, 10.288, 26.073], [-7.171, 10.021, 26.075], [-3.965, 5.209, 26.077], [-6.904, 4.942, 26.072], [-9.845, 4.674, 26.074], [-0.758, 0.397, 26.071], [0.312, 8.149, 26.073], [-5.568, 7.615, 26.075], [-8.508, 7.348, 26.071], [0.579, 3.07, 26.07], [-2.362, 2.804, 26.075], [1.916, 5.744, 26.072], [-1.026, 5.476, 26.071], [-4.045, 6.903, 26.081], [-2.709, 9.575, 26.075], [-5.648, 9.308, 26.074], [-8.587, 9.042, 26.074], [-5.381, 4.23, 26.074], [-8.32, 3.963, 26.073], [-7.253, 11.714, 26.075], [1.836, 7.437, 26.075], [-1.105, 7.169, 26.076], [-6.984, 6.636, 26.076], [-9.926, 6.368, 26.075], [-0.838, 2.092, 26.076], [-3.78, 1.824, 26.077], [0.498, 4.764, 26.071], [-2.443, 4.497, 26.071], [-2.541, 6.182, 27.708], [-1.21, 8.858, 27.709], [-4.145, 8.595, 27.715], [-7.081, 8.323, 27.708], [-3.878, 3.515, 27.712], [-6.817, 3.245, 27.708], [-5.751, 10.995, 27.705], [3.34, 6.722, 27.706], [0.397, 6.452, 27.702], [-5.482, 5.92, 27.709], [-8.419, 5.655, 27.705], [0.666, 1.376, 27.703], [-2.278, 1.108, 27.708], [2.003, 4.045, 27.704], [-0.941, 3.782, 27.706], [-4.074, 6.894, 29.315], [-2.741, 9.568, 29.315], [-5.678, 9.301, 29.315], [-8.615, 9.032, 29.309], [-5.414, 4.221, 29.311], [-8.353, 3.953, 29.305], [-7.281, 11.705, 29.304], [1.805, 7.428, 29.302], [-1.139, 7.159, 29.31], [-7.011, 6.627, 29.309], [-9.954, 6.362, 29.304], [-0.869, 2.084, 29.311], [-3.811, 1.818, 29.316], [0.47, 4.754, 29.306], [-2.473, 4.487, 29.31]]}}, {"contact_face": "(0001)", "contact_strains_percent": [4.7, -2.2], "area_angstrom2": 96.5, "formula": "As42B168Ga48W73", "electron_barrier_eV": 0.55, "hole_barrier_eV": 0.67, "interface_energy_J_per_m2": 1.86, "rough_electron_barriers_at_the_semiconductors_upper_and_lower_faces_from_the_field_in_its_middle_eV": [0.48, 0.63], "k_mesh": [4, 4, 1], "largest_force_eV_per_angstrom": 0.051, "relaxation_settled": true, "thickest_mixed_layer_angstrom": 0.0, "contact_atoms": 241, "contact_atoms_over_3.6_angstrom_from_the_semiconductors": 190, "structure_from_the_learned_potential": {"lattice_angstrom": [[4.01, 8.019, 0.0], [-8.019, 8.019, 0.0], [2.761, -4.382, 44.72]], "species": ["B", "B", "B", "B", "B", "B", "B", "B", "B", "B", "B", "B", "W", "W", "W", "W", "W", "W", "W", "W", "W", "W", "W", "W", "B", "B", "B", "B", "B", "B", "B", "B", "B", "B", "B", "B", "B", "B", "B", "B", "B", "B", "B", "B", "B", "B", "B", "B", "Ga", "Ga", "Ga", "Ga", "Ga", "Ga", "As", "As", "As", "As", "As", "As", "Ga", "Ga", "Ga", "Ga", "Ga", "Ga", "As", "As", "As", "As", "As", "As", "Ga", "Ga", "Ga", "Ga", "Ga", "Ga", "As", "As", "As", "As", "As", "As", "Ga", "Ga", "Ga", "Ga", "Ga", "Ga", "As", "As", "As", "As", "As", "As", "Ga", "Ga", "Ga", "Ga", "Ga", "Ga", "As", "As", "As", "As", "As", "As", "Ga", "Ga", "Ga", "Ga", "Ga", "Ga", "As", "As", "As", "As", "As", "As", "Ga", "Ga", "Ga", "Ga", "Ga", "Ga", "As", "As", "As", "As", "As", "As", "Ga", "Ga", "Ga", "Ga", "Ga", "Ga", "W", "B", "B", "B", "B", "B", "B", "B", "B", "B", "B", "B", "B", "B", "B", "B", "B", "B", "B", "B", "B", "B", "B", "B", "B", "W", "W", "W", "W", "W", "W", "W", "W", "W", "W", "W", "W", "B", "B", "B", "B", "B", "B", "B", "B", "B", "B", "B", "B", "B", "B", "B", "B", "B", "B", "B", "B", "B", "B", "B", "B", "W", "W", "W", "W", "W", "W", "W", "W", "W", "W", "W", "W", "B", "B", "B", "B", "B", "B", "B", "B", "B", "B", "B", "B", "B", "B", "B", "B", "B", "B", "B", "B", "B", "B", "B", "B", "W", "W", "W", "W", "W", "W", "W", "W", "W", "W", "W", "W", "B", "B", "B", "B", "B", "B", "B", "B", "B", "B", "B", "B", "B", "B", "B", "B", "B", "B", "B", "B", "B", "B", "B", "B", "W", "W", "W", "W", "W", "W", "W", "W", "W", "W", "W", "W", "B", "B", "B", "B", "B", "B", "B", "B", "B", "B", "B", "B", "B", "B", "B", "B", "B", "B", "B", "B", "B", "B", "B", "B", "W", "W", "W", "W", "W", "W", "W", "W", "W", "W", "W", "W", "B", "B", "B", "B", "B", "B", "B", "B", "B", "B", "B", "B"], "cartesian_positions_angstrom": [[-3.867, 4.191, -15.086], [-0.856, 4.192, -15.087], [-5.87, 12.205, -15.09], [0.474, 6.879, -15.088], [-4.535, 14.896, -15.089], [-2.869, 12.212, -15.084], [-5.542, 6.867, -15.08], [-2.525, 6.868, -15.079], [-4.201, 9.541, -15.072], [1.815, 9.547, -15.07], [-7.21, 9.546, -15.069], [-1.193, 9.547, -15.068], [2.006, 5.958, -13.557], [-4.342, 11.3, -13.52], [-2.327, 3.298, -13.52], [-4.008, 5.954, -13.518], [-3.018, 13.977, -13.518], [-0.986, 5.953, -13.519], [-1.35, 11.313, -13.518], [-5.688, 8.642, -13.512], [0.339, 8.648, -13.513], [-2.66, 8.645, -13.511], [0.669, 3.288, -13.515], [3.345, 8.648, -13.508], [1.901, 7.741, -11.972], [-4.118, 7.739, -11.948], [-5.918, 12.206, -11.954], [-1.094, 7.733, -11.948], [-7.13, 7.74, -11.928], [-2.922, 12.207, -11.924], [-3.91, 4.186, -11.919], [-0.896, 4.183, -11.909], [-1.457, 13.098, -11.907], [-2.442, 5.084, -11.902], [-2.556, 6.837, -11.903], [-5.586, 6.833, -11.898], [-5.77, 10.418, -11.9], [1.756, 9.536, -11.895], [0.452, 6.842, -11.883], [-4.464, 13.093, -11.883], [-4.243, 9.496, -11.873], [0.225, 10.455, -11.886], [-4.584, 14.863, -11.881], [-1.224, 9.527, -11.877], [0.566, 5.073, -11.875], [-2.795, 10.425, -11.87], [-7.253, 9.514, -11.849], [-0.77, 2.418, -11.849], [1.998, 6.004, -10.216], [-1.911, 2.026, -9.87], [-6.09, 9.962, -9.872], [-2.007, 10.008, -9.87], [-5.237, 6.007, -9.785], [-2.786, 6.026, -9.78], [1.976, 4.033, -8.574], [2.04, 7.969, -8.565], [-2.03, 4.02, -8.512], [-1.971, 12.023, -8.514], [-5.986, 7.99, -8.487], [-2.031, 8.012, -8.491], [-4.025, 12.032, -7.14], [0.024, 8.007, -7.129], [0.0, 4.021, -7.106], [4.006, 7.998, -7.093], [-0.001, 11.966, -7.052], [-4.001, 8.075, -7.037], [0.0, 2.002, -5.69], [0.001, 6.016, -5.682], [0.004, 9.978, -5.654], [-4.009, 6.008, -5.683], [-4.012, 10.068, -5.652], [-4.009, 14.019, -5.681], [-6.015, 6.015, -4.253], [-6.015, 10.024, -4.253], [2.005, 6.015, -4.253], [-2.005, 2.005, -4.253], [-2.005, 6.015, -4.253], [-2.005, 10.024, -4.253], [-6.015, 8.019, -2.835], [2.005, 4.01, -2.835], [2.005, 8.019, -2.835], [-2.005, 4.01, -2.835], [-2.005, 8.019, -2.835], [-2.005, 12.029, -2.835], [-4.01, 4.01, -1.418], [-4.01, 8.019, -1.418], [-4.01, 12.029, -1.418], [0.0, 0.0, -1.418], [0.0, 4.01, -1.418], [0.0, 8.019, -1.418], [-4.01, 6.015, 0.0], [-4.01, 10.024, 0.0], [-4.01, 14.034, 0.0], [0.0, 2.005, 0.0], [0.0, 6.015, 0.0], [0.0, 10.024, 0.0], [-2.005, 2.005, 1.418], [-2.005, 6.015, 1.418], [-2.005, 10.024, 1.418], [-6.015, 6.015, 1.418], [-6.015, 10.024, 1.418], [2.005, 6.015, 1.418], [-2.005, 4.01, 2.835], [-2.005, 8.019, 2.835], [-2.005, 12.029, 2.835], [-6.015, 8.019, 2.835], [2.005, 4.01, 2.835], [2.005, 8.019, 2.835], [0.0, 0.0, 4.253], [0.0, 4.01, 4.253], [0.0, 8.019, 4.253], [-4.01, 4.01, 4.253], [-4.01, 8.019, 4.253], [-4.01, 12.029, 4.253], [-0.023, 1.994, 5.674], [-0.013, 6.02, 5.698], [-0.005, 10.016, 5.721], [-4.003, 6.02, 5.641], [-3.984, 10.027, 5.684], [-4.007, 14.041, 5.654], [-6.02, 10.026, 7.03], [-5.998, 6.018, 7.025], [2.029, 6.085, 7.078], [-2.052, 6.07, 7.106], [2.013, 9.946, 7.147], [-2.01, 9.995, 7.17], [-5.976, 8.008, 8.434], [2.01, 4.038, 8.472], [-1.944, 4.022, 8.493], [-1.97, 12.085, 8.524], [-1.951, 8.002, 8.672], [1.885, 7.975, 8.669], [0.002, 5.23, 9.653], [-7.971, 8.013, 9.815], [0.091, 11.827, 9.876], [-4.005, 12.008, 9.875], [-4.056, 7.955, 9.94], [0.329, 2.555, 10.273], [-0.056, 7.781, 10.518], [-3.546, 14.983, 11.859], [-0.175, 9.626, 11.871], [-1.648, 8.718, 11.872], [0.024, 6.022, 11.884], [-4.529, 6.939, 11.874], [-3.31, 11.392, 11.879], [0.151, 4.247, 11.893], [1.384, 8.739, 11.893], [-4.652, 8.737, 11.891], [-0.326, 11.407, 11.895], [-4.863, 12.306, 11.902], [-3.187, 9.618, 11.904], [-2.859, 4.293, 11.927], [-1.551, 6.928, 11.93], [1.512, 6.944, 11.934], [-7.665, 8.724, 11.937], [-6.0, 6.05, 11.945], [-1.334, 3.368, 11.963], [-6.198, 9.635, 11.956], [-2.995, 6.044, 11.955], [-1.867, 12.324, 11.964], [-4.987, 14.066, 11.965], [-6.306, 11.377, 11.974], [-1.194, 1.624, 11.98], [-6.1, 7.834, 13.525], [-1.753, 10.508, 13.527], [-0.087, 7.834, 13.535], [1.569, 5.164, 13.538], [-3.095, 7.846, 13.537], [-1.409, 5.16, 13.545], [1.233, 10.514, 13.546], [-4.743, 10.504, 13.541], [-3.433, 13.18, 13.541], [-4.43, 5.163, 13.543], [2.921, 7.846, 13.554], [0.243, 2.49, 13.579], [-0.231, 9.593, 15.09], [-3.569, 14.951, 15.09], [-4.572, 6.934, 15.089], [-4.907, 12.276, 15.092], [-2.9, 4.258, 15.095], [-3.226, 9.602, 15.092], [1.437, 6.93, 15.099], [-1.553, 6.931, 15.098], [0.106, 4.26, 15.1], [-6.236, 9.595, 15.102], [-1.896, 12.267, 15.1], [-1.238, 1.582, 15.114], [1.236, 10.501, 15.754], [2.907, 7.828, 15.758], [-3.439, 13.175, 15.747], [-1.763, 10.499, 15.743], [-0.094, 7.828, 15.773], [1.572, 5.16, 15.75], [-4.77, 10.502, 15.748], [-3.098, 7.831, 15.748], [-1.43, 5.16, 15.752], [0.238, 2.481, 15.769], [-6.111, 7.829, 15.744], [-4.438, 5.158, 15.748], [-2.9, 4.256, 17.322], [-1.232, 1.581, 17.33], [-3.568, 14.947, 17.32], [-1.897, 12.272, 17.318], [-0.229, 9.6, 17.322], [1.442, 6.927, 17.325], [-4.906, 12.275, 17.319], [-3.232, 9.602, 17.32], [-1.563, 6.929, 17.324], [0.107, 4.256, 17.327], [-6.239, 9.599, 17.322], [-4.571, 6.93, 17.317], [-0.342, 11.386, 18.895], [1.328, 8.711, 18.899], [3.001, 6.038, 18.895], [-3.349, 11.385, 18.893], [-1.679, 8.712, 18.896], [-0.008, 6.038, 18.899], [1.664, 3.365, 18.895], [-4.685, 8.712, 18.894], [-3.016, 6.039, 18.895], [-1.345, 3.366, 18.898], [0.327, 0.692, 18.896], [-6.022, 6.038, 18.892], [1.208, 10.49, 18.899], [2.881, 7.815, 18.899], [-3.468, 13.162, 18.894], [-1.798, 10.49, 18.896], [-0.128, 7.816, 18.9], [1.544, 5.142, 18.899], [-4.804, 10.489, 18.896], [-3.135, 7.816, 18.896], [-1.464, 5.143, 18.899], [0.208, 2.47, 18.9], [-6.141, 7.815, 18.896], [-4.472, 5.144, 18.895], [-2.904, 4.257, 20.477], [-1.232, 1.584, 20.478], [-3.571, 14.949, 20.476], [-1.901, 12.277, 20.476], [-0.231, 9.604, 20.477], [1.441, 6.929, 20.478], [-4.907, 12.276, 20.477], [-3.237, 9.603, 20.476], [-1.567, 6.93, 20.477], [0.104, 4.257, 20.478], [-6.244, 9.603, 20.477], [-4.574, 6.93, 20.476], [1.236, 10.503, 22.044], [2.907, 7.83, 22.044], [-3.442, 13.177, 22.043], [-1.771, 10.504, 22.043], [-0.1, 7.83, 22.043], [1.571, 5.157, 22.044], [-4.778, 10.503, 22.043], [-3.108, 7.83, 22.043], [-1.437, 5.157, 22.044], [0.234, 2.484, 22.044], [-6.115, 7.83, 22.043], [-4.444, 5.157, 22.043], [-2.903, 4.256, 22.698], [-1.232, 1.583, 22.698], [-3.572, 14.949, 22.697], [-1.901, 12.276, 22.697], [-0.23, 9.602, 22.697], [1.441, 6.93, 22.698], [-4.908, 12.276, 22.697], [-3.238, 9.603, 22.697], [-1.567, 6.929, 22.697], [0.104, 4.256, 22.698], [-6.245, 9.602, 22.697], [-4.574, 6.93, 22.696], [1.239, 10.506, 24.264], [2.91, 7.832, 24.264], [-3.439, 13.179, 24.264], [-1.768, 10.506, 24.263], [-0.098, 7.832, 24.263], [1.573, 5.159, 24.264], [-4.776, 10.506, 24.263], [-3.105, 7.832, 24.262], [-1.434, 5.159, 24.264], [0.236, 2.486, 24.264], [-6.112, 7.832, 24.263], [-4.441, 5.159, 24.264], [-2.874, 4.274, 25.845], [-1.204, 1.602, 25.844], [-3.543, 14.968, 25.843], [-1.872, 12.295, 25.843], [-0.201, 9.621, 25.843], [1.469, 6.948, 25.844], [-4.879, 12.296, 25.844], [-3.208, 9.622, 25.841], [-1.538, 6.947, 25.843], [0.133, 4.275, 25.845], [-6.216, 9.622, 25.842], [-4.545, 6.947, 25.842], [-0.32, 11.398, 25.844], [1.35, 8.724, 25.846], [-4.999, 14.071, 25.846], [-3.328, 11.399, 25.844], [-1.657, 8.724, 25.844], [0.013, 6.05, 25.846], [-6.336, 11.398, 25.845], [-4.664, 8.725, 25.844], [-2.994, 6.05, 25.845], [-1.323, 3.378, 25.846], [-7.672, 8.725, 25.846], [-6.001, 6.051, 25.846], [1.235, 10.51, 27.42], [2.906, 7.836, 27.419], [-3.442, 13.184, 27.422], [-1.771, 10.513, 27.415], [-0.102, 7.835, 27.418], [1.57, 5.164, 27.422], [-4.781, 10.514, 27.415], [-3.108, 7.833, 27.414], [-1.437, 5.161, 27.422], [0.234, 2.491, 27.421], [-6.115, 7.836, 27.417], [-4.445, 5.163, 27.421], [-2.91, 4.259, 28.994], [-1.237, 1.587, 28.989], [-3.576, 14.953, 28.988], [-1.905, 12.283, 28.993], [-0.237, 9.607, 28.988], [1.434, 6.933, 28.99], [-4.913, 12.284, 28.992], [-3.242, 9.608, 28.972], [-1.572, 6.928, 28.989], [0.102, 4.259, 28.994], [-6.249, 9.609, 28.988], [-4.58, 6.929, 28.989]]}, "structure_relaxed_in_r2scan": {"lattice_angstrom": [[4.01, 8.019, 0.0], [-8.019, 8.019, 0.0], [2.759, -4.389, 44.672]], "species": ["B", "B", "B", "B", "B", "B", "B", "B", "B", "B", "B", "B", "W", "W", "W", "W", "W", "W", "W", "W", "W", "W", "W", "W", "B", "B", "B", "B", "B", "B", "B", "B", "B", "B", "B", "B", "B", "B", "B", "B", "B", "B", "B", "B", "B", "B", "B", "B", "Ga", "Ga", "Ga", "Ga", "Ga", "Ga", "As", "As", "As", "As", "As", "As", "Ga", "Ga", "Ga", "Ga", "Ga", "Ga", "As", "As", "As", "As", "As", "As", "Ga", "Ga", "Ga", "Ga", "Ga", "Ga", "As", "As", "As", "As", "As", "As", "Ga", "Ga", "Ga", "Ga", "Ga", "Ga", "As", "As", "As", "As", "As", "As", "Ga", "Ga", "Ga", "Ga", "Ga", "Ga", "As", "As", "As", "As", "As", "As", "Ga", "Ga", "Ga", "Ga", "Ga", "Ga", "As", "As", "As", "As", "As", "As", "Ga", "Ga", "Ga", "Ga", "Ga", "Ga", "As", "As", "As", "As", "As", "As", "Ga", "Ga", "Ga", "Ga", "Ga", "Ga", "W", "B", "B", "B", "B", "B", "B", "B", "B", "B", "B", "B", "B", "B", "B", "B", "B", "B", "B", "B", "B", "B", "B", "B", "B", "W", "W", "W", "W", "W", "W", "W", "W", "W", "W", "W", "W", "B", "B", "B", "B", "B", "B", "B", "B", "B", "B", "B", "B", "B", "B", "B", "B", "B", "B", "B", "B", "B", "B", "B", "B", "W", "W", "W", "W", "W", "W", "W", "W", "W", "W", "W", "W", "B", "B", "B", "B", "B", "B", "B", "B", "B", "B", "B", "B", "B", "B", "B", "B", "B", "B", "B", "B", "B", "B", "B", "B", "W", "W", "W", "W", "W", "W", "W", "W", "W", "W", "W", "W", "B", "B", "B", "B", "B", "B", "B", "B", "B", "B", "B", "B", "B", "B", "B", "B", "B", "B", "B", "B", "B", "B", "B", "B", "W", "W", "W", "W", "W", "W", "W", "W", "W", "W", "W", "W", "B", "B", "B", "B", "B", "B", "B", "B", "B", "B", "B", "B", "B", "B", "B", "B", "B", "B", "B", "B", "B", "B", "B", "B", "W", "W", "W", "W", "W", "W", "W", "W", "W", "W", "W", "W", "B", "B", "B", "B", "B", "B", "B", "B", "B", "B", "B", "B"], "cartesian_positions_angstrom": [[-3.868, 4.198, -15.048], [-0.858, 4.198, -15.056], [-5.872, 12.213, -15.066], [0.475, 6.874, -15.059], [-4.537, 14.894, -15.062], [-2.866, 12.219, -15.053], [-5.541, 6.868, -15.05], [-2.526, 6.867, -15.045], [-4.199, 9.545, -15.038], [1.815, 9.547, -15.04], [-7.206, 9.545, -15.042], [-1.194, 9.547, -15.035], [2.016, 5.955, -13.557], [-4.338, 11.324, -13.507], [-2.323, 3.297, -13.49], [-3.998, 5.958, -13.497], [-3.005, 13.978, -13.507], [-0.976, 5.947, -13.505], [-1.343, 11.32, -13.489], [-5.682, 8.649, -13.482], [0.344, 8.643, -13.487], [-2.658, 8.646, -13.475], [0.671, 3.303, -13.503], [3.351, 8.652, -13.486], [1.903, 7.724, -12.005], [-4.121, 7.746, -11.963], [-5.914, 12.226, -11.989], [-1.098, 7.734, -11.955], [-7.13, 7.745, -11.94], [-2.917, 12.214, -11.944], [-3.905, 4.189, -11.934], [-0.89, 4.184, -11.924], [-1.457, 13.099, -11.906], [-2.439, 5.075, -11.906], [-2.552, 6.842, -11.898], [-5.582, 6.848, -11.896], [-5.784, 10.433, -11.948], [1.77, 9.537, -11.916], [0.454, 6.839, -11.895], [-4.46, 13.102, -11.908], [-4.249, 9.527, -11.853], [0.226, 10.443, -11.893], [-4.578, 14.865, -11.891], [-1.223, 9.534, -11.877], [0.565, 5.077, -11.893], [-2.803, 10.437, -11.894], [-7.249, 9.529, -11.858], [-0.767, 2.419, -11.882], [2.003, 6.034, -10.192], [-2.025, 2.013, -9.872], [-6.008, 9.954, -9.894], [-1.993, 9.999, -9.87], [-5.242, 6.011, -9.778], [-2.787, 6.033, -9.777], [2.001, 4.04, -8.582], [2.009, 7.97, -8.534], [-2.028, 4.024, -8.512], [-1.985, 12.027, -8.508], [-5.99, 7.992, -8.478], [-2.03, 8.004, -8.475], [-4.024, 12.033, -7.12], [0.008, 8.007, -7.093], [0.014, 4.001, -7.118], [4.002, 8.019, -7.091], [-0.004, 11.963, -7.052], [-4.008, 8.082, -7.028], [0.0, 2.007, -5.679], [-0.002, 5.999, -5.683], [0.002, 9.984, -5.64], [-4.01, 6.009, -5.678], [-4.013, 10.071, -5.639], [-4.008, 14.031, -5.682], [-6.015, 6.015, -4.253], [-6.015, 10.024, -4.253], [2.005, 6.015, -4.253], [-2.005, 2.005, -4.253], [-2.005, 6.015, -4.253], [-2.005, 10.024, -4.253], [-6.015, 8.019, -2.835], [2.005, 4.01, -2.835], [2.005, 8.019, -2.835], [-2.005, 4.01, -2.835], [-2.005, 8.019, -2.835], [-2.005, 12.029, -2.835], [-4.01, 4.01, -1.418], [-4.01, 8.019, -1.418], [-4.01, 12.029, -1.418], [0.0, 0.0, -1.418], [0.0, 4.01, -1.418], [0.0, 8.019, -1.418], [-4.01, 6.015, 0.0], [-4.01, 10.024, 0.0], [-4.01, 14.034, 0.0], [0.0, 2.005, 0.0], [0.0, 6.015, 0.0], [0.0, 10.024, 0.0], [-2.005, 2.005, 1.418], [-2.005, 6.015, 1.418], [-2.005, 10.024, 1.418], [-6.015, 6.015, 1.418], [-6.015, 10.024, 1.418], [2.005, 6.015, 1.418], [-2.005, 4.01, 2.835], [-2.005, 8.019, 2.835], [-2.005, 12.029, 2.835], [-6.015, 8.019, 2.835], [2.005, 4.01, 2.835], [2.005, 8.019, 2.835], [0.0, 0.0, 4.253], [0.0, 4.01, 4.253], [0.0, 8.019, 4.253], [-4.01, 4.01, 4.253], [-4.01, 8.019, 4.253], [-4.01, 12.029, 4.253], [-0.023, 1.998, 5.669], [-0.013, 6.031, 5.695], [-0.008, 10.025, 5.722], [-4.008, 6.022, 5.644], [-3.982, 10.034, 5.681], [-3.998, 14.044, 5.65], [-6.018, 10.06, 7.025], [-5.998, 6.013, 7.04], [2.042, 6.14, 7.064], [-2.061, 6.108, 7.104], [2.019, 9.969, 7.147], [-2.018, 9.991, 7.18], [-5.989, 8.032, 8.424], [2.003, 4.09, 8.447], [-1.939, 4.049, 8.48], [-1.972, 12.09, 8.571], [-1.949, 8.018, 8.686], [1.876, 8.007, 8.674], [0.003, 5.283, 9.638], [-7.973, 8.018, 9.817], [0.116, 11.871, 9.924], [-4.046, 12.096, 9.912], [-4.077, 7.959, 9.933], [0.262, 2.595, 10.187], [-0.052, 7.773, 10.563], [-3.536, 14.956, 11.84], [-0.189, 9.637, 11.896], [-1.648, 8.714, 11.872], [0.036, 6.017, 11.89], [-4.533, 6.919, 11.877], [-3.297, 11.377, 11.934], [0.148, 4.233, 11.901], [1.385, 8.726, 11.884], [-4.654, 8.722, 11.916], [-0.325, 11.396, 11.973], [-4.862, 12.266, 11.93], [-3.194, 9.609, 11.923], [-2.863, 4.267, 11.949], [-1.555, 6.926, 11.943], [1.529, 6.925, 11.946], [-7.657, 8.703, 11.975], [-5.994, 6.036, 11.988], [-1.326, 3.347, 12.008], [-6.192, 9.609, 11.982], [-2.993, 6.033, 11.988], [-1.871, 12.297, 12.027], [-4.977, 14.051, 11.99], [-6.31, 11.352, 12.006], [-1.196, 1.596, 12.011], [-6.102, 7.807, 13.519], [-1.771, 10.475, 13.535], [-0.085, 7.825, 13.534], [1.57, 5.137, 13.511], [-3.113, 7.842, 13.526], [-1.409, 5.141, 13.528], [1.229, 10.48, 13.543], [-4.731, 10.474, 13.536], [-3.451, 13.165, 13.535], [-4.419, 5.141, 13.534], [2.917, 7.826, 13.548], [0.235, 2.466, 13.554], [-0.227, 9.577, 15.082], [-3.569, 14.932, 15.084], [-4.564, 6.917, 15.089], [-4.896, 12.258, 15.089], [-2.907, 4.246, 15.091], [-3.228, 9.584, 15.089], [1.439, 6.914, 15.088], [-1.552, 6.914, 15.085], [0.107, 4.242, 15.082], [-6.237, 9.581, 15.09], [-1.891, 12.248, 15.104], [-1.231, 1.56, 15.102], [1.236, 10.488, 15.738], [2.911, 7.812, 15.742], [-3.437, 13.164, 15.729], [-1.769, 10.486, 15.735], [-0.099, 7.81, 15.746], [1.572, 5.141, 15.727], [-4.773, 10.487, 15.738], [-3.104, 7.817, 15.73], [-1.43, 5.143, 15.728], [0.237, 2.466, 15.75], [-6.11, 7.812, 15.728], [-4.438, 5.147, 15.73], [-2.899, 4.237, 17.318], [-1.238, 1.57, 17.322], [-3.568, 14.933, 17.319], [-1.904, 12.264, 17.313], [-0.232, 9.585, 17.322], [1.439, 6.912, 17.318], [-4.91, 12.257, 17.313], [-3.243, 9.589, 17.32], [-1.567, 6.912, 17.318], [0.103, 4.239, 17.319], [-6.241, 9.582, 17.315], [-4.582, 6.921, 17.314], [-0.351, 11.372, 18.883], [1.319, 8.698, 18.89], [2.991, 6.026, 18.882], [-3.358, 11.371, 18.886], [-1.689, 8.698, 18.887], [-0.018, 6.025, 18.888], [1.653, 3.35, 18.882], [-4.694, 8.698, 18.888], [-3.025, 6.025, 18.88], [-1.353, 3.352, 18.887], [0.316, 0.679, 18.884], [-6.032, 6.026, 18.886], [1.204, 10.476, 18.891], [2.875, 7.803, 18.888], [-3.475, 13.15, 18.884], [-1.804, 10.476, 18.884], [-0.133, 7.802, 18.891], [1.539, 5.129, 18.884], [-4.81, 10.475, 18.887], [-3.141, 7.803, 18.885], [-1.47, 5.129, 18.885], [0.201, 2.456, 18.89], [-6.148, 7.802, 18.893], [-4.476, 5.131, 18.882], [-2.909, 4.248, 20.463], [-1.241, 1.575, 20.465], [-3.58, 14.938, 20.466], [-1.907, 12.268, 20.461], [-0.24, 9.595, 20.462], [1.438, 6.914, 20.463], [-4.917, 12.268, 20.464], [-3.242, 9.594, 20.462], [-1.576, 6.92, 20.464], [0.1, 4.247, 20.465], [-6.251, 9.596, 20.463], [-4.58, 6.918, 20.465], [1.241, 10.494, 22.03], [2.911, 7.823, 22.028], [-3.44, 13.171, 22.028], [-1.768, 10.494, 22.028], [-0.097, 7.823, 22.028], [1.573, 5.15, 22.031], [-4.776, 10.496, 22.028], [-3.105, 7.824, 22.028], [-1.435, 5.151, 22.03], [0.237, 2.476, 22.03], [-6.112, 7.824, 22.03], [-4.442, 5.152, 22.028], [-2.906, 4.251, 22.682], [-1.236, 1.579, 22.684], [-3.576, 14.947, 22.681], [-1.905, 12.27, 22.682], [-0.234, 9.599, 22.682], [1.436, 6.926, 22.684], [-4.912, 12.272, 22.682], [-3.242, 9.599, 22.683], [-1.572, 6.928, 22.683], [0.1, 4.252, 22.684], [-6.249, 9.598, 22.682], [-4.579, 6.929, 22.681], [1.244, 10.5, 24.247], [2.912, 7.828, 24.248], [-3.437, 13.172, 24.253], [-1.763, 10.503, 24.243], [-0.096, 7.83, 24.247], [1.575, 5.157, 24.251], [-4.772, 10.504, 24.246], [-3.099, 7.828, 24.246], [-1.43, 5.156, 24.251], [0.238, 2.484, 24.251], [-6.108, 7.827, 24.249], [-4.44, 5.155, 24.25], [-2.87, 4.271, 25.826], [-1.2, 1.598, 25.825], [-3.542, 14.966, 25.823], [-1.869, 12.292, 25.827], [-0.196, 9.618, 25.821], [1.472, 6.945, 25.828], [-4.878, 12.293, 25.829], [-3.206, 9.62, 25.819], [-1.534, 6.945, 25.824], [0.136, 4.272, 25.83], [-6.215, 9.619, 25.82], [-4.543, 6.946, 25.821], [-0.312, 11.396, 25.823], [1.358, 8.721, 25.828], [-4.993, 14.069, 25.827], [-3.321, 11.396, 25.824], [-1.65, 8.722, 25.825], [0.021, 6.048, 25.828], [-6.329, 11.396, 25.826], [-4.659, 8.724, 25.827], [-2.986, 6.048, 25.824], [-1.315, 3.375, 25.828], [-7.665, 8.722, 25.829], [-5.995, 6.049, 25.825], [1.239, 10.507, 27.397], [2.908, 7.83, 27.394], [-3.442, 13.183, 27.398], [-1.765, 10.507, 27.384], [-0.098, 7.832, 27.39], [1.573, 5.159, 27.401], [-4.78, 10.509, 27.386], [-3.106, 7.829, 27.382], [-1.434, 5.155, 27.398], [0.235, 2.487, 27.4], [-6.114, 7.829, 27.39], [-4.442, 5.161, 27.396], [-2.907, 4.255, 28.983], [-1.236, 1.584, 28.974], [-3.577, 14.949, 28.979], [-1.904, 12.277, 28.981], [-0.233, 9.606, 28.971], [1.436, 6.93, 28.981], [-4.915, 12.279, 28.984], [-3.24, 9.606, 28.947], [-1.569, 6.926, 28.97], [0.102, 4.254, 28.989], [-6.25, 9.605, 28.971], [-4.579, 6.928, 28.97]]}}], "notes_on_the_results": {"notes": ["at electron barriers under 0.23 eV the Fermi level is inside r²SCAN's own conduction band, whose electrons may hold the barrier up", "the search could add or remove atoms at the chemical potentials given, as if from a reservoir, and the interface energy includes what that gained; had the two crystals been their only source, with pure elements left over, the same cells would give 2.46 J/m², or less if those elements reacted in turn", "the calculated gap is 0.2 to 0.4 eV narrower than the measured one"]}, "run_times": ["structure search with the learned potential PET-MAD, 2 runs (331 to 405 atoms): 1,506 to 2,641 s each on 16 vCPUs (AMD EPYC, Intel Xeon).", "r²SCAN relaxation in our DFT code, 2 runs (331 to 405 atoms): 528 to 889 s each on 60 vCPUs (AMD EPYC, Intel Xeon).", "r²SCAN single point in our DFT code (405 atoms): 1,407 s on 60 vCPUs (AMD EPYC).", "r²SCAN single point in our DFT code (331 atoms): 490 s on 60 vCPUs (Intel Xeon)."]}